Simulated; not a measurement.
{"material": "amorphous Al₂Sn₂O₇ on 3C-SiC", "family": "amorphous insulators on silicon, germanium and other cubic channels", "design": {"channel": "3C-SiC", "host": "Sn", "guest": "Al", "share": 0.5, "nitrogen": 0}, "what": "one periodic stack of amorphous Al₂Sn₂O₇ and 3C-SiC(001), with two interfaces", "formula": "Al16Sn16C60O76Si70", "method": "A stack is periodic, with two abrupt interfaces on 3C-SiC(001), and has no native oxide, interlayer, hydrogen or fixed charge. Both of the channel's faces end in Si. The insulator has just enough extra anions to take the electrons of the faces' cut bonds. The insulator was melted and quenched between the faces by the learned potential PET-MAD, with every mass set to 25 u, under restraints that keep the channel whole, its back bonds free of anions, the anions apart and the film unpolarised. Then r²SCAN relaxed it for up to about eight steps at one k-point, with the channel's inner planes held, and lined up the two sides by the potentials at their atoms. The insulator's edges are medians over 6 cells of the glass alone, which PET-MAD quenched and r²SCAN relaxed. They are from PBE0 with 1/ε∞ of exact exchange, in one snapshot of PET-MAD's zero-point and 300 K vibrations. The channel's edges are HSE06's at r²SCAN's lattice, with the valence edge raised as spin–orbit coupling raises r²SCAN's. The code is our DFT code, but for the channel's lattice and spin–orbit shift and the glass's ε∞, which are VASP's.", "check_against_measurements": {"summary": "This method failed its check, against internal photoemission from one group on 12 channels and photoemission from seven groups on silicon. Between channels, a change in the insulator's conduction edge over the channel's valence edge was 0.68 eV off (root mean square), where 0.5 was allowed and predicting no change gives 0.70. A change of insulator was 0.69 eV off for electrons, against 0.64, and 0.87 for holes, against 0.92. Without silica, both were about twice as far off as predicting no change. Against internal photoemission, the conduction edges of insulators other than silica lay 0.5 eV too low on silicon, on average, and 0.5 eV too high on germanium. Barriers for holes were 0.7 eV too high on average, and Al₂O₃'s and HfO₂'s on silicon 0.9 to 2.3 eV too high. Nine of the alloy channels weren't compared, SiGe among them. The channel's gap, which the barrier for electrons subtracts, is unchecked, as are the density, the permittivity and the bonds.", "properties": {}}, "caveats": ["The potential feels no long-range field, and it sets where the ions near the interface end up, and so the interface's dipole. Melting eight pairs again in r²SCAN moved their mean barriers by up to 0.7 eV, and the standard errors leave that out.", "A stack has a gap if r²SCAN gives it over 0.3 eV at its one k-point. The others are averaged in, and the mean is unsound if they are the majority.", "By our own rule, a cell is partly crystallised if its cations' strongest Bragg peak is over half a perfect crystal's. Glassy ones have 0.15 to 0.4 of it, and some lie between.", "The hybrid's gaps of these glasses can miss those of real films by about 2 eV either way. Silica's is 9.9 eV against a measured 8.9 (Afanas'ev and Stesmans, 2000)."], "this_stack": {"electron_barrier_ev": -0.939, "hole_barrier_ev": 3.057, "r2scan_gap_at_one_k_point_ev": 0.336}, "mean_of_all_stacks": {"electron_barrier_ev": -0.317, "hole_barrier_ev": 2.433, "percent_with_a_gap": 70.0}, "partly_crystallised": false, "strongest_bragg_peak_of_the_cations": 0.34, "mean_atom_of_the_channel_faces": {"bonds_to_insulator_anions": 2.05, "bonds_to_insulator_cations": 0.0, "bonds_along_the_face": 0.0, "share_with_under_four_bonds": 0.0}, "largest_force_left_ev_angstrom": 0.367, "quench_ps": 13.8, "structure_from_learned_potential": {"lattice_angstrom": [[8.708, 4.354, 0.0], [-4.354, 8.708, 0.0], [0.0, 0.0, 31.445]], "sites_fractional": [["Si", 0.9818, 0.9948, 0.4121], ["Si", 0.2587, 0.1059, 0.4225], ["Si", 0.1692, 0.4078, 0.4212], ["Si", 0.5284, 0.499, 0.4168], ["Si", 0.4117, 0.8033, 0.4132], ["Si", 0.6969, 0.8979, 0.4124], ["Si", 0.623, 0.2016, 0.4181], ["Si", 0.8979, 0.3003, 0.4101], ["Si", 0.804, 0.6017, 0.4073], ["Si", 0.106, 0.7152, 0.423], ["C", 0.2415, 0.2576, 0.3847], ["C", 0.3484, 0.9604, 0.3844], ["C", 0.4561, 0.6444, 0.3818], ["C", 0.5532, 0.3456, 0.3823], ["C", 0.6513, 0.0519, 0.381], ["C", 0.75, 0.7534, 0.3772], ["C", 0.8511, 0.4497, 0.3766], ["C", 0.9445, 0.1473, 0.3783], ["C", 0.0475, 0.8475, 0.3815], ["C", 0.1445, 0.5567, 0.3841], ["Si", 0.0995, 0.2011, 0.3463], ["Si", 0.2002, 0.9014, 0.3476], ["Si", 0.2988, 0.5985, 0.3485], ["Si", 0.3966, 0.2998, 0.3487], ["Si", 0.4969, 0.005, 0.3476], ["Si", 0.5994, 0.6989, 0.345], ["Si", 0.6982, 0.3985, 0.3448], ["Si", 0.7972, 0.0991, 0.3447], ["Si", 0.9026, 0.7999, 0.345], ["Si", 0.004, 0.503, 0.3457], ["C", 0.15, 0.05, 0.3115], ["C", 0.45, 0.15, 0.3115], ["C", 0.35, 0.45, 0.3115], ["C", 0.65, 0.55, 0.3115], ["C", 0.55, 0.85, 0.3115], ["C", 0.85, 0.95, 0.3115], ["C", 0.75, 0.25, 0.3115], ["C", 0.05, 0.35, 0.3115], ["C", 0.95, 0.65, 0.3115], ["C", 0.25, 0.75, 0.3115], ["Si", 0.0, 0.0, 0.2769], ["Si", 0.3, 0.1, 0.2769], ["Si", 0.2, 0.4, 0.2769], ["Si", 0.5, 0.5, 0.2769], ["Si", 0.4, 0.8, 0.2769], ["Si", 0.7, 0.9, 0.2769], ["Si", 0.6, 0.2, 0.2769], ["Si", 0.9, 0.3, 0.2769], ["Si", 0.8, 0.6, 0.2769], ["Si", 0.1, 0.7, 0.2769], ["C", 0.25, 0.25, 0.2423], ["C", 0.35, 0.95, 0.2423], ["C", 0.45, 0.65, 0.2423], ["C", 0.55, 0.35, 0.2423], ["C", 0.65, 0.05, 0.2423], ["C", 0.75, 0.75, 0.2423], ["C", 0.85, 0.45, 0.2423], ["C", 0.95, 0.15, 0.2423], ["C", 0.05, 0.85, 0.2423], ["C", 0.15, 0.55, 0.2423], ["Si", 0.1, 0.2, 0.2077], ["Si", 0.2, 0.9, 0.2077], ["Si", 0.3, 0.6, 0.2077], ["Si", 0.4, 0.3, 0.2077], ["Si", 0.5, 1.0, 0.2077], ["Si", 0.6, 0.7, 0.2077], ["Si", 0.7, 0.4, 0.2077], ["Si", 0.8, 0.1, 0.2077], ["Si", 0.9, 0.8, 0.2077], ["Si", 1.0, 0.5, 0.2077], ["C", 0.15, 0.05, 0.1731], ["C", 0.45, 0.15, 0.1731], ["C", 0.35, 0.45, 0.1731], ["C", 0.65, 0.55, 0.1731], ["C", 0.55, 0.85, 0.1731], ["C", 0.85, 0.95, 0.1731], ["C", 0.75, 0.25, 0.1731], ["C", 0.05, 0.35, 0.1731], ["C", 0.95, 0.65, 0.1731], ["C", 0.25, 0.75, 0.1731], ["Si", 0.0, 0.0, 0.1385], ["Si", 0.3, 0.1, 0.1385], ["Si", 0.2, 0.4, 0.1385], ["Si", 0.5, 0.5, 0.1385], ["Si", 0.4, 0.8, 0.1385], ["Si", 0.7, 0.9, 0.1385], ["Si", 0.6, 0.2, 0.1385], ["Si", 0.9, 0.3, 0.1385], ["Si", 0.8, 0.6, 0.1385], ["Si", 0.1, 0.7, 0.1385], ["C", 0.25, 0.25, 0.1038], ["C", 0.35, 0.95, 0.1038], ["C", 0.45, 0.65, 0.1038], ["C", 0.55, 0.35, 0.1038], ["C", 0.65, 0.05, 0.1038], ["C", 0.75, 0.75, 0.1038], ["C", 0.85, 0.45, 0.1038], ["C", 0.95, 0.15, 0.1038], ["C", 0.05, 0.85, 0.1038], ["C", 0.15, 0.55, 0.1038], ["Si", 0.105, 0.2003, 0.0677], ["Si", 0.2016, 0.9012, 0.0691], ["Si", 0.2984, 0.5976, 0.069], ["Si", 0.3948, 0.2985, 0.0677], ["Si", 0.4996, 0.9996, 0.0695], ["Si", 0.6045, 0.7005, 0.0682], ["Si", 0.7013, 0.4011, 0.0694], ["Si", 0.7987, 0.0977, 0.0692], ["Si", 0.8953, 0.7989, 0.0679], ["Si", 0.0006, 0.4993, 0.0694], ["C", 0.156, 0.0501, 0.0324], ["C", 0.4479, 0.1475, 0.0346], ["C", 0.3429, 0.4475, 0.0322], ["C", 0.6557, 0.5499, 0.0328], ["C", 0.5512, 0.851, 0.0357], ["C", 0.8438, 0.9482, 0.0324], ["C", 0.7498, 0.2496, 0.0369], ["C", 0.0521, 0.3512, 0.0344], ["C", 0.9486, 0.6477, 0.0351], ["C", 0.2504, 0.7493, 0.0367], ["Si", 0.0, 0.999, 0.0008], ["Si", 0.3177, 0.0712, 0.995], ["Si", 0.1807, 0.4255, 0.9938], ["Si", 0.4993, 0.498, 0.0015], ["Si", 0.4059, 0.7843, 0.0025], ["Si", 0.6801, 0.925, 0.996], ["Si", 0.596, 0.2128, 0.0027], ["Si", 0.904, 0.2847, 0.0029], ["Si", 0.8175, 0.5724, 0.9964], ["Si", 0.0959, 0.7141, 0.0026], ["O", 0.7138, 0.926, 0.7911], ["Al", 0.825, 0.0525, 0.7682], ["O", 0.9563, 0.3407, 0.555], ["Sn", 0.7881, 0.3609, 0.8763], ["O", 0.6031, 0.5584, 0.6598], ["O", 0.9496, 0.1434, 0.9775], ["O", 0.0876, 0.7662, 0.6254], ["Al", 0.5566, 0.8803, 0.7642], ["O", 0.5206, 0.5755, 0.5852], ["O", 0.6027, 0.3057, 0.7036], ["O", 0.6719, 0.5617, 0.4351], ["O", 0.1856, 0.9794, 0.6732], ["O", 0.7713, 0.2158, 0.7542], ["O", 0.3242, 0.2664, 0.7079], ["Al", 0.6337, 0.2727, 0.5893], ["O", 0.6717, 0.4909, 0.7788], ["O", 0.3265, 0.1532, 0.952], ["O", 0.9302, 0.7234, 0.7976], ["Sn", 0.1908, 0.7817, 0.6841], ["O", 0.0226, 0.4644, 0.6458], ["O", 0.8557, 0.8928, 0.5401], ["O", 0.2799, 0.9049, 0.5749], ["O", 0.8029, 0.7602, 0.6469], ["Al", 0.4599, 0.3907, 0.6781], ["O", 0.2832, 0.277, 0.8637], ["O", 0.9951, 0.5881, 0.5275], ["Al", 0.5115, 0.6695, 0.6906], ["O", 0.8539, 0.4178, 0.9764], ["O", 0.7684, 0.2833, 0.6283], ["Sn", 0.0273, 0.6226, 0.7567], ["O", 0.1991, 0.164, 0.782], ["O", 0.0047, 0.6875, 0.6969], ["O", 0.6815, 0.3909, 0.548], ["O", 0.2902, 0.1802, 0.4669], ["O", 0.9298, 0.6494, 0.4379], ["O", 0.8335, 0.6575, 0.9541], ["O", 0.6947, 0.0218, 0.651], ["Sn", 0.8932, 0.7456, 0.5012], ["Al", 0.3538, 0.1576, 0.7544], ["O", 0.2211, 0.7095, 0.7471], ["O", 0.0913, 0.766, 0.4773], ["O", 0.1778, 0.2152, 0.6069], ["O", 0.6466, 0.0799, 0.9765], ["Al", 0.6753, 0.6465, 0.6159], ["O", 0.5745, 0.3825, 0.8569], ["O", 0.2943, 0.4525, 0.654], ["O", 0.0934, 0.4381, 0.7479], ["O", 0.2281, 0.4744, 0.465], ["Al", 0.627, 0.3306, 0.76], ["Sn", 0.3126, 0.3726, 0.5944], ["O", 0.0893, 0.1199, 0.8914], ["Sn", 0.1961, 0.6072, 0.5124], ["Sn", 0.0821, 0.1738, 0.8317], ["O", 0.4883, 0.3104, 0.6223], ["Al", 0.218, 0.223, 0.9134], ["O", 0.6505, 0.8363, 0.9553], ["O", 0.8415, 0.9938, 0.7157], ["O", 0.7386, 0.6123, 0.5142], ["O", 0.6349, 0.1144, 0.5648], ["Sn", 0.3922, 0.7407, 0.5879], ["O", 0.9841, 0.2245, 0.6781], ["O", 0.4826, 0.4383, 0.4642], ["Al", 0.4267, 0.2692, 0.4863], ["O", 0.2429, 0.5622, 0.5741], ["O", 0.3561, 0.9173, 0.9766], ["O", 0.5507, 0.3553, 0.9771], ["O", 0.9523, 0.0212, 0.8062], ["O", 0.4067, 0.3499, 0.536], ["O", 0.5575, 0.8477, 0.4384], ["O", 0.9444, 0.0572, 0.6037], ["O", 0.5498, 0.7129, 0.8752], ["O", 0.1134, 0.0376, 0.4396], ["Al", 0.7452, 0.881, 0.6837], ["O", 0.4497, 0.6408, 0.9774], ["O", 0.6102, 0.8052, 0.7128], ["O", 0.9315, 0.3133, 0.8319], ["O", 0.3765, 0.5102, 0.8134], ["O", 0.8329, 0.5772, 0.597], ["Sn", 0.7715, 0.1875, 0.6865], ["O", 0.7763, 0.5665, 0.8657], ["Sn", 0.1439, 0.3586, 0.6916], ["Sn", 0.5464, 0.5287, 0.5232], ["O", 0.442, 0.0045, 0.7504], ["O", 0.2746, 0.7464, 0.435], ["O", 0.8421, 0.8641, 0.8765], ["O", 0.3952, 0.681, 0.5175], ["O", 0.4756, 0.2617, 0.7846], ["Sn", 0.7426, 0.9675, 0.5882], ["O", 0.7671, 0.2593, 0.4383], ["O", 0.0253, 0.344, 0.4393], ["O", 0.1637, 0.3476, 0.9502], ["O", 0.8412, 0.9385, 0.4398], ["O", 0.4309, 0.5397, 0.7208], ["Sn", 0.972, 0.2779, 0.6125], ["O", 0.4916, 0.7292, 0.7864], ["O", 0.05, 0.8558, 0.9771], ["O", 0.3756, 0.7409, 0.6565], ["Al", 0.8649, 0.8682, 0.8235], ["Sn", 0.1326, 0.98, 0.6121], ["Al", 0.9527, 0.6413, 0.6386], ["O", 0.5998, 0.8104, 0.5949], ["Al", 0.3666, 0.612, 0.7679], ["O", 0.5432, 0.1621, 0.4601], ["Sn", 0.5879, 0.5814, 0.8292], ["Al", 0.8495, 0.4831, 0.5484], ["O", 0.1445, 0.5814, 0.9762], ["Sn", 0.7268, 0.7336, 0.9054], ["Al", 0.4132, 0.3412, 0.8324]]}, "structure_after_r2scan": {"lattice_angstrom": [[8.708, 4.354, 0.0], [-4.354, 8.708, 0.0], [0.0, 0.0, 31.445]], "sites_fractional": [["Si", 0.9822, 0.9941, 0.4116], ["Si", 0.26, 0.1011, 0.4221], ["Si", 0.171, 0.4037, 0.4199], ["Si", 0.5305, 0.4992, 0.4156], ["Si", 0.4141, 0.8025, 0.4126], ["Si", 0.6981, 0.8974, 0.412], ["Si", 0.6245, 0.2007, 0.4168], ["Si", 0.8984, 0.3002, 0.4099], ["Si", 0.8038, 0.6014, 0.4069], ["Si", 0.1108, 0.7144, 0.421], ["C", 0.2433, 0.2552, 0.385], ["C", 0.3488, 0.959, 0.3844], ["C", 0.4575, 0.6438, 0.3816], ["C", 0.5541, 0.3455, 0.382], ["C", 0.6527, 0.051, 0.3808], ["C", 0.7509, 0.7528, 0.3773], ["C", 0.8515, 0.4499, 0.3768], ["C", 0.9452, 0.1473, 0.3785], ["C", 0.0482, 0.8469, 0.3812], ["C", 0.1464, 0.5553, 0.3843], ["Si", 0.0997, 0.2005, 0.3462], ["Si", 0.2008, 0.9013, 0.3473], ["Si", 0.2999, 0.5984, 0.3479], ["Si", 0.3974, 0.2992, 0.3483], ["Si", 0.4975, 0.0043, 0.3473], ["Si", 0.6006, 0.6988, 0.3446], ["Si", 0.6992, 0.3989, 0.3445], ["Si", 0.7981, 0.0992, 0.3445], ["Si", 0.9028, 0.7996, 0.3447], ["Si", 0.0039, 0.5025, 0.3454], ["C", 0.15, 0.05, 0.3115], ["C", 0.45, 0.15, 0.3115], ["C", 0.35, 0.45, 0.3115], ["C", 0.65, 0.55, 0.3115], ["C", 0.55, 0.85, 0.3115], ["C", 0.85, 0.95, 0.3115], ["C", 0.75, 0.25, 0.3115], ["C", 0.05, 0.35, 0.3115], ["C", 0.95, 0.65, 0.3115], ["C", 0.25, 0.75, 0.3115], ["Si", 0.0, 0.0, 0.2769], ["Si", 0.3, 0.1, 0.2769], ["Si", 0.2, 0.4, 0.2769], ["Si", 0.5, 0.5, 0.2769], ["Si", 0.4, 0.8, 0.2769], ["Si", 0.7, 0.9, 0.2769], ["Si", 0.6, 0.2, 0.2769], ["Si", 0.9, 0.3, 0.2769], ["Si", 0.8, 0.6, 0.2769], ["Si", 0.1, 0.7, 0.2769], ["C", 0.25, 0.25, 0.2423], ["C", 0.35, 0.95, 0.2423], ["C", 0.45, 0.65, 0.2423], ["C", 0.55, 0.35, 0.2423], ["C", 0.65, 0.05, 0.2423], ["C", 0.75, 0.75, 0.2423], ["C", 0.85, 0.45, 0.2423], ["C", 0.95, 0.15, 0.2423], ["C", 0.05, 0.85, 0.2423], ["C", 0.15, 0.55, 0.2423], ["Si", 0.1, 0.2, 0.2077], ["Si", 0.2, 0.9, 0.2077], ["Si", 0.3, 0.6, 0.2077], ["Si", 0.4, 0.3, 0.2077], ["Si", 0.5, 1.0, 0.2077], ["Si", 0.6, 0.7, 0.2077], ["Si", 0.7, 0.4, 0.2077], ["Si", 0.8, 0.1, 0.2077], ["Si", 0.9, 0.8, 0.2077], ["Si", 1.0, 0.5, 0.2077], ["C", 0.15, 0.05, 0.1731], ["C", 0.45, 0.15, 0.1731], ["C", 0.35, 0.45, 0.1731], ["C", 0.65, 0.55, 0.1731], ["C", 0.55, 0.85, 0.1731], ["C", 0.85, 0.95, 0.1731], ["C", 0.75, 0.25, 0.1731], ["C", 0.05, 0.35, 0.1731], ["C", 0.95, 0.65, 0.1731], ["C", 0.25, 0.75, 0.1731], ["Si", 0.0, 0.0, 0.1385], ["Si", 0.3, 0.1, 0.1385], ["Si", 0.2, 0.4, 0.1385], ["Si", 0.5, 0.5, 0.1385], ["Si", 0.4, 0.8, 0.1385], ["Si", 0.7, 0.9, 0.1385], ["Si", 0.6, 0.2, 0.1385], ["Si", 0.9, 0.3, 0.1385], ["Si", 0.8, 0.6, 0.1385], ["Si", 0.1, 0.7, 0.1385], ["C", 0.25, 0.25, 0.1038], ["C", 0.35, 0.95, 0.1038], ["C", 0.45, 0.65, 0.1038], ["C", 0.55, 0.35, 0.1038], ["C", 0.65, 0.05, 0.1038], ["C", 0.75, 0.75, 0.1038], ["C", 0.85, 0.45, 0.1038], ["C", 0.95, 0.15, 0.1038], ["C", 0.05, 0.85, 0.1038], ["C", 0.15, 0.55, 0.1038], ["Si", 0.1055, 0.2002, 0.0677], ["Si", 0.2019, 0.9008, 0.0693], ["Si", 0.2981, 0.5977, 0.0691], ["Si", 0.3947, 0.299, 0.0679], ["Si", 0.4993, 0.0004, 0.0698], ["Si", 0.6047, 0.7005, 0.0684], ["Si", 0.7018, 0.4012, 0.0696], ["Si", 0.7987, 0.0989, 0.0698], ["Si", 0.8954, 0.7987, 0.0682], ["Si", 0.0008, 0.4991, 0.069], ["C", 0.1568, 0.0493, 0.0325], ["C", 0.4474, 0.1483, 0.0345], ["C", 0.343, 0.4485, 0.0321], ["C", 0.6564, 0.5499, 0.0327], ["C", 0.5517, 0.8518, 0.0359], ["C", 0.8449, 0.9501, 0.0333], ["C", 0.75, 0.2496, 0.0371], ["C", 0.0541, 0.3505, 0.0337], ["C", 0.9469, 0.648, 0.0342], ["C", 0.25, 0.7492, 0.0367], ["Si", 0.0005, 0.999, 0.0018], ["Si", 0.3179, 0.07, 0.996], ["Si", 0.1835, 0.4268, 0.9938], ["Si", 0.4998, 0.4989, 0.0021], ["Si", 0.4056, 0.7847, 0.0035], ["Si", 0.6831, 0.9304, 0.999], ["Si", 0.5959, 0.2146, 0.0034], ["Si", 0.9041, 0.2834, 0.0036], ["Si", 0.8166, 0.5686, 0.9964], ["Si", 0.096, 0.7139, 0.003], ["O", 0.7446, 0.8915, 0.7878], ["Al", 0.8536, 0.0214, 0.7655], ["O", 0.9753, 0.3228, 0.5531], ["Sn", 0.797, 0.3985, 0.8378], ["O", 0.6177, 0.5335, 0.6573], ["O", 0.9519, 0.1429, 0.9774], ["O", 0.1029, 0.7497, 0.6233], ["Al", 0.5827, 0.8594, 0.7627], ["O", 0.5376, 0.556, 0.5827], ["O", 0.6254, 0.2827, 0.7006], ["O", 0.6726, 0.5624, 0.4358], ["O", 0.2071, 0.9603, 0.6718], ["O", 0.7845, 0.1801, 0.7524], ["O", 0.3448, 0.2428, 0.7066], ["Al", 0.6513, 0.2546, 0.5861], ["O", 0.7104, 0.4415, 0.7821], ["O", 0.3253, 0.1464, 0.9515], ["O", 0.9736, 0.6961, 0.8003], ["Sn", 0.2104, 0.7617, 0.6802], ["O", 0.0455, 0.447, 0.6446], ["O", 0.8789, 0.8684, 0.5429], ["O", 0.3016, 0.8926, 0.5753], ["O", 0.8192, 0.7317, 0.6464], ["Al", 0.4912, 0.3761, 0.6734], ["O", 0.2988, 0.2621, 0.8618], ["O", 0.0092, 0.5744, 0.5258], ["Al", 0.5297, 0.6502, 0.6876], ["O", 0.8544, 0.4145, 0.9764], ["O", 0.7859, 0.26, 0.6263], ["Sn", 0.0571, 0.6044, 0.7544], ["O", 0.2179, 0.1392, 0.7804], ["O", 0.0258, 0.6715, 0.696], ["O", 0.7006, 0.373, 0.5457], ["O", 0.2906, 0.1681, 0.4679], ["O", 0.9312, 0.6485, 0.438], ["O", 0.8316, 0.6401, 0.9504], ["O", 0.7152, 0.9971, 0.6502], ["Sn", 0.904, 0.7319, 0.4991], ["Al", 0.3733, 0.137, 0.7531], ["O", 0.2494, 0.6904, 0.7437], ["O", 0.0997, 0.7593, 0.4778], ["O", 0.1981, 0.2055, 0.6085], ["O", 0.6461, 0.0815, 0.9772], ["Al", 0.6927, 0.6231, 0.6131], ["O", 0.5906, 0.3808, 0.8573], ["O", 0.3202, 0.4369, 0.6534], ["O", 0.1217, 0.4199, 0.7449], ["O", 0.2375, 0.459, 0.465], ["Al", 0.6429, 0.2979, 0.7564], ["Sn", 0.3319, 0.3637, 0.5924], ["O", 0.0935, 0.1216, 0.8905], ["Sn", 0.2093, 0.6, 0.5092], ["Sn", 0.1076, 0.1543, 0.8309], ["O", 0.5073, 0.2923, 0.6196], ["Al", 0.2242, 0.2239, 0.9144], ["O", 0.667, 0.8451, 0.9567], ["O", 0.8705, 0.9657, 0.7129], ["O", 0.7525, 0.6008, 0.5156], ["O", 0.6507, 0.0939, 0.5634], ["Sn", 0.4116, 0.7237, 0.5835], ["O", 0.0014, 0.2082, 0.6774], ["O", 0.4882, 0.434, 0.4637], ["Al", 0.4253, 0.2643, 0.4836], ["O", 0.2578, 0.5509, 0.5721], ["O", 0.3578, 0.9167, 0.9767], ["O", 0.5492, 0.356, 0.977], ["O", 0.9761, 0.9998, 0.8054], ["O", 0.4237, 0.3352, 0.5354], ["O", 0.5588, 0.847, 0.4382], ["O", 0.9646, 0.0424, 0.6036], ["O", 0.5461, 0.7257, 0.8846], ["O", 0.114, 0.0336, 0.4393], ["Al", 0.7671, 0.8557, 0.6823], ["O", 0.4531, 0.6428, 0.9776], ["O", 0.6292, 0.7819, 0.7116], ["O", 0.9681, 0.312, 0.8252], ["O", 0.3896, 0.4976, 0.8133], ["O", 0.8511, 0.5514, 0.5962], ["Sn", 0.7947, 0.1618, 0.6838], ["O", 0.7678, 0.591, 0.855], ["Sn", 0.1695, 0.336, 0.6885], ["Sn", 0.5647, 0.512, 0.52], ["O", 0.4732, 0.9897, 0.7509], ["O", 0.2788, 0.7422, 0.4353], ["O", 0.8551, 0.8581, 0.8747], ["O", 0.4118, 0.6703, 0.5168], ["O", 0.4911, 0.2473, 0.7837], ["Sn", 0.7586, 0.9486, 0.5866], ["O", 0.7674, 0.2591, 0.438], ["O", 0.0258, 0.3456, 0.4391], ["O", 0.1774, 0.3557, 0.948], ["O", 0.8428, 0.9361, 0.4399], ["O", 0.4637, 0.5187, 0.7209], ["Sn", 0.9901, 0.2633, 0.6106], ["O", 0.5117, 0.7109, 0.7868], ["O", 0.0473, 0.8552, 0.9772], ["O", 0.3956, 0.7206, 0.6545], ["Al", 0.8916, 0.8406, 0.8228], ["Sn", 0.1518, 0.9664, 0.6107], ["Al", 0.971, 0.6205, 0.6361], ["O", 0.6179, 0.7904, 0.5943], ["Al", 0.3892, 0.5921, 0.7653], ["O", 0.5439, 0.1599, 0.4588], ["Sn", 0.5606, 0.595, 0.8397], ["Al", 0.8683, 0.4658, 0.5458], ["O", 0.1433, 0.5819, 0.976], ["Sn", 0.7355, 0.7473, 0.9088], ["Al", 0.4322, 0.3252, 0.8318]]}, "definitions": "The barrier for holes is the channel's valence edge less the insulator's, and that for electrons is the insulator's conduction edge less the channel's. By our own rule, the glass's valence edge passes over one filled level for every 20 anions, which in oxides usually puts it 0.2 to 0.7 eV under the highest, and with nitrogen can put it further. Its conduction edge passes over up to as many empty levels that are spread over fewer than ten atoms.", "run_times": ["r²SCAN and HSE06 on the channel's crystal in our DFT code (8 atoms): 9 s on 16 vCPUs (AMD EPYC).", "melt, quench and vibrations of the glass with PET-MAD, 6 runs (121 atoms): 2,527 to 3,013 s each on 4 vCPUs (AMD EPYC).", "r²SCAN relaxation of the glass in our DFT code, 6 runs (121 atoms): 102 to 208 s each on 16 vCPUs (AMD EPYC, Intel Xeon).", "levels of the glass in our DFT code, once with HSE06 and twice with dielectric-dependent PBE0, 6 runs (121 atoms): 276 to 430 s each on 16 vCPUs (AMD EPYC, Intel Xeon).", "melt and quench of the insulator on the channel with PET-MAD, 10 runs (238 atoms): 495 to 1,336 s each on 16 vCPUs (AMD EPYC, Intel Xeon).", "r²SCAN relaxation of the stack in our DFT code, 10 runs (238 atoms): 74 to 360 s each on 16 vCPUs (AMD EPYC, Intel Xeon)."]}